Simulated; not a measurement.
{"formula": "Ta4BP", "space_group": "P4/mcc", "property": "Bader charges", "method": {"name": "r²SCAN, with Bader's analysis of the density", "program": "our DFT code", "known_error": "In our tests on over 100 crystals, our DFT code's and VASP's mean charges of an element differed by 0.01 e in the median, and by about 0.3 e at most, in perchlorates, where our DFT code's match a calculation with all the electrons."}, "notes": ["A Bader charge is not an oxidation state: in a salt it's usually smaller, and in an alloy it also counts how the atoms share the space.", "Our own script averages the atoms' charges, and gives any maximum of the density on a bond between two like atoms of a non-metal or metalloid to those atoms.", "Electrons between the atoms, as in an electride, count as an atom's unless the density has a maximum there.", "The values leave out spin–orbit coupling."], "structure": {"cell": {"a": 5.856, "c": 5.063}, "sites": [["Ta", "8m", 0.1551, 0.321, 0], ["B", "2a", 0, 0, 0.25], ["P", "2c", 0.5, 0.5, 0.25]], "relaxed_in": "r²SCAN", "starting_structure": "a calculated one from the Alexandria database"}, "values": {"mean_charges_e": {"Ta": 0.75, "B": -1.53, "P": -1.47}, "mean_basin_volumes_Å3": {"Ta": 14.9, "B": 11.3, "P": 15.8}}, "ground_state": {"method": "r²SCAN", "program": "our DFT code", "energy_above_hull_meV_per_atom": 90, "magnetic_order": "none"}, "run_times": {"this_property": ["Our DFT code, r²SCAN single point with Bader charges (12 atoms, 490 k-points): 65 s on 4 vCPUs (Intel Xeon)."]}}